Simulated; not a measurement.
{"formula": "K3TlF4", "space_group": "Amm2", "property": "electric field gradients and quadrupole couplings", "method": {"name": "r²SCAN", "program": "dft", "known_error": "In our tests on 74 crystals, 83 quadrupole couplings of various elements lay typically 10% from the measured ones, and within 25% four times in five, though small ones can be far off."}, "notes": ["The gradients are for atoms at rest. Vzz is the tensor's principal value of largest size. A coupling is the size of eQVzz/h, for the isotope's tabulated quadrupole moment Q (Stone, IAEA, INDC(NDS)-0833, 2021). A site's number counts its element's sites in the structure's order.", "Spin–orbit coupling is left out, which can move the gradients at and beside Tl. In our tests it moved some heavy elements' by next to nothing, and Bi's in Bi₂Se₃ by over half.", "We haven't compared a gradient at Tl with measurement, so the known error doesn't cover it.", "The remaining notes are on the crystal's structure and ground state.", "Without spin–orbit coupling, the gap in r²SCAN of a halide of Tl or Pb is typically about 10% too narrow.", "With spin–orbit coupling a gap in r²SCAN is usually too narrow, so it needn't be nearer the real one than the gap without."], "caution": "Some of these results are doubtful; see the notes after them.", "values": {"sites": {"K1": {"Vzz_1e21_V_per_m2": -0.172, "asymmetry": 0.9, "Vzz_axis": "along a (towards a neighbouring F)", "isotope": "39K", "quadrupole_coupling_size_MHz": 0.251, "highest_NQR_line_MHz": 0.142}, "K2": {"Vzz_1e21_V_per_m2": -0.111, "asymmetry": 0.45, "isotope": "39K", "quadrupole_coupling_size_MHz": 0.161, "highest_NQR_line_MHz": 0.083}, "Tl": {"Vzz_1e21_V_per_m2": -3.5, "asymmetry": 0.32}, "F1": {"Vzz_1e21_V_per_m2": 1.59, "asymmetry": 0.09}, "F2": {"Vzz_1e21_V_per_m2": 0.045, "asymmetry": 0.74}, "F3": {"Vzz_1e21_V_per_m2": 1.7, "asymmetry": 0.02}}}, "structure": {"cell": {"a": 5.379, "b": 7.663, "c": 7.616}, "sites": [["K", "2a", 0, 0, 0], ["K", "4e", 0.5, 0.2477, 0.247], ["Tl", "2a", 0, 0, 0.5114], ["F", "2b", 0.5, 0, 0.4943], ["F", "2b", 0.5, 0, 0.9939], ["F", "4d", 0, 0.228, 0.2675]], "relaxed_in": "r²SCAN", "starting_structure": "a calculated one from the Open Quantum Materials Database"}, "ground_state": {"method": "r²SCAN", "program": "dft", "energy_above_hull_meV_per_atom": 17, "magnetic_order": "none"}, "notes_on_the_results": {"notes": ["Where the asymmetry is near 1, Vzz's sign and axis say little.", "The remaining notes are on the crystal's structure and ground state.", "The crystal's relaxation began in space group Pm with 8 atoms in the primitive cell, and ended within 0.03 Å of the higher symmetry of space group Amm2."]}, "run_times": {"this_property": ["r²SCAN single point with electric field gradients (8 atoms, 250 k-points): 27 s on 4 vCPUs (Intel Xeon)."]}}